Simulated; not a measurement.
{"property": "binding energies and charge levels of a defect pair", "host": "wurtzite AlN", "formula": "AlN", "space_group": "P6_3mc", "defect": "Zn on a site of Al next to Zr on a site of Al", "symbol": "Zn_Al–Zr_Al", "method": "The defects' values and the gaps are calculated by DFT, and not measured. The main ones are the hybrid HSE06's, with PBE0's and r²SCAN's beside them where those were obtained. The program is the DFT code, a plane-wave PAW code, at 420 eV, with one mean-value k-point in each supercell. In every functional the cell is held at r²SCAN's lattice, and the host's sites and the distances between them are r²SCAN's. At each charge r²SCAN relaxed many starts in the small cell (sites, bonds made or broken, spins and random moves), and the best of those in the main cell. HSE06 then relaxed the best few at the charges that might be stable, with further starts where a carrier might settle on one atom. PBE0, whose gap is wider, relaxed HSE06's lowest states again. Charged cells have Kumagai and Oba's correction (Phys. Rev. B 89, 195205), by our own code, with the static permittivity. Band edges are the perfect crystal's in the same functional, a hybrid's from a coarse mesh plus r²SCAN's change to a fine one, and they aren't shifted to the measured gap. As a check of the size, r²SCAN's lowest structures were relaxed again in the large cell. There is no spin–orbit coupling, dispersion term or vibrational energy. Each run's spin is collinear and fixed. Open shells with no net spin were tried only on dangling bonds in a covalent crystal, or where some moments had turned over by themselves. Holes on separate anions were mostly tried only with parallel spins, so their net spin is undecided.", "known_error": "Against 60 measured levels of pairs, most of them in Si and none a deep one in an oxide, this method's HSE06 missed by 0.09 eV on average and by at most 0.42, so close levels or spins may be in the wrong order, and 14 of the 60 came out metastable or at or beyond a band's edge. Against 18 measured binding energies HSE06 missed by 0.21 eV on average and by at most 0.74, nearly always binding too strongly. Other functionals' values weren't checked against measurements. Levels in wide-gap oxides and nitrides are probably less sure, since they move with the share of exact exchange. The large cell moved about 95% of r²SCAN's levels and bindings by 0.09 eV or less, though it tends to move a layered host's further. Searching 61 defects again, with three times the random moves, found a lower state in HSE06 for 5 of them, by 0.2 to 0.5 eV, and at 7 of 183 stable charges.", "definitions": "The two parts are nearest neighbours of their kinds of site, and an interstitial lies beside its partner or on an atom beside it. A binding energy is the separate parts' energy less the pair's, so it's positive where they attract. At a fixed charge the parts share it in the cheapest way that their counted states allow, which may leave a hole (h⁺) or an electron (e⁻) to the crystal. At a given Fermi level each has its own stable charge, and electrons come and go at that level. A neutral defect is the lowest of its neutral state and its charged ones with their carriers given to the crystal, at the band's edge or self-trapped. Each charge has the lowest sites, shape and spin that were found for it, so a level may join states on unlike sites. Levels are thermodynamic. Stable charges, structures and unlabelled values are HSE06's. A level at or just beyond an edge is of a localised state, and may lie inside the real gap, above all where HSE06's is too narrow. Another functional's values are for the same charges, from its own valence band, and may lie outside its own gap. They're left out where no such state was obtained in it, or its lowest isn't counted. A state isn't counted if a carrier has over 30% of its weight spread on the far half of the atoms, so shallow, hydrogen-like levels are missing, and such a donor or acceptor shows as charged across the gap. Nor is one in which the host breaks down at an extreme charge, by joining its anions with more holes than the parts bring or by further atoms leaving their sites, though most that have a milder charge's shape do count, as do most pairs with v_O at +2. Such states weren't searched in full. A state's energy is its cell's less the perfect cell's, with its electrons exchanged at the valence band's top and no reservoir for its atoms. Its nearest atoms are in Å from its middle. An atom's moment is the spin in its share of the cell, which can be a neighbour's dangling bond's. A small v is a vacancy.", "notes_with_values_in_HSE06_unless_they_name_another_method": [], "band_gap_eV": {"HSE06": 5.6, "PBE0": 6.32, "r2SCAN": 4.88}, "binding_energies": {"at_fixed_charge": [{"reaction": "Zn_Al(0) + Zr_Al(+1) → Zn_Al–Zr_Al(+1)", "binding_eV": {"HSE06": 0.17, "PBE0": 0.17, "r2SCAN": 0.19, "r2SCAN_in_the_large_cell": 0.18}}, {"reaction": "Zn_Al(-1) + Zr_Al(+1) → Zn_Al–Zr_Al(0)", "binding_eV": {"HSE06": 0.65, "PBE0": 0.65, "r2SCAN": 0.66, "r2SCAN_in_the_large_cell": 0.65}}, {"reaction": "Zn_Al(-1) + Zr_Al(0) → Zn_Al–Zr_Al(-1)", "binding_eV": {"HSE06": 0.2, "PBE0": 0.2, "r2SCAN": 0.22, "r2SCAN_in_the_large_cell": 0.23}}], "by_fermi_level_in_HSE06": [{"fermi_level": "the valence band's top", "reaction": "Zn_Al(+1) + Zr_Al(+1) + e⁻ → Zn_Al–Zr_Al(+1)", "binding_eV": {"HSE06": 0.04}}, {"fermi_level": "mid-gap", "reaction": "Zn_Al(-1) + Zr_Al(+1) → Zn_Al–Zr_Al(0)", "binding_eV": {"HSE06": 0.65}}, {"fermi_level": "the conduction band's bottom", "reaction": "Zn_Al(-1) + Zr_Al(-1) → Zn_Al–Zr_Al(-1) + e⁻", "binding_eV": {"HSE06": -0.15}}], "between_neutral_defects_in_HSE06": {"binding_eV": {"HSE06": 4.34}, "with_their_carriers_in_the_crystal": []}, "further_apart_in_r2SCAN": {"charge": 0, "about": "Some pairings beyond nearest neighbours, on the nearest pair's kinds of site, each relaxed once at its spin, with no search. A negative energy means that it's bound more strongly.", "pairings": [{"sites_apart_Å": 4.37, "energy_above_the_nearest_pair_eV": {"r2SCAN": 0.22}}, {"sites_apart_Å": 4.37, "energy_above_the_nearest_pair_eV": {"r2SCAN": 0.23}}, {"sites_apart_Å": 4.37, "energy_above_the_nearest_pair_eV": {"r2SCAN": 0.24}}]}}, "stable_charges_in_HSE06": [1, 0, -1], "charge_transition_levels": [{"transition": "(+1/0)", "above_valence_band_eV": {"HSE06": 0.42, "PBE0": 0.78, "r2SCAN": 0.08, "r2SCAN_in_the_large_cell": 0.1}, "below_conduction_band_in_HSE06_eV": 5.18}, {"transition": "(0/-1)", "above_valence_band_eV": {"HSE06": 5.04, "PBE0": 5.42, "r2SCAN": 4.51, "r2SCAN_in_the_large_cell": 4.48}, "below_conduction_band_in_HSE06_eV": 0.56}], "levels_at_or_just_beyond_an_edge_in_HSE06": [{"transition": "(-1/-2)", "above_valence_band_eV": {"HSE06": 5.9, "r2SCAN": 5.3}, "below_conduction_band_in_HSE06_eV": -0.3}], "parts_alone": {"Zn_Al": {"stable_charges_in_HSE06": [1, 0, -1], "charge_transition_levels": [{"transition": "(+1/0)", "above_valence_band_eV": {"HSE06": 0.13, "PBE0": 0.48, "r2SCAN": -0.14, "r2SCAN_in_the_large_cell": -0.15}, "below_conduction_band_in_HSE06_eV": 5.47}, {"transition": "(0/-1)", "above_valence_band_eV": {"HSE06": 0.9, "PBE0": 1.27, "r2SCAN": 0.55, "r2SCAN_in_the_large_cell": 0.56}, "below_conduction_band_in_HSE06_eV": 4.7}]}, "Zr_Al": {"stable_charges_in_HSE06": [1, 0, -1], "charge_transition_levels": [{"transition": "(+1/0)", "above_valence_band_eV": {"HSE06": 4.59, "PBE0": 4.97, "r2SCAN": 4.07, "r2SCAN_in_the_large_cell": 4.07}, "below_conduction_band_in_HSE06_eV": 1.01}, {"transition": "(0/-1)", "above_valence_band_eV": {"HSE06": 5.25, "PBE0": 5.64, "r2SCAN": 4.66, "r2SCAN_in_the_large_cell": 4.64}, "below_conduction_band_in_HSE06_eV": 0.35}]}}, "states": [{"method": "HSE06", "charge": 2, "stable_for_fermi_levels_eV": null, "net_spin_μB": 2, "structure": "One Zn lies on a 4-fold site of Al, with 4 N at 1.93 to 2.08 Å. One Zr lies on a 4-fold site of Al, with 5 N at 2.03 to 2.90 Å. Those two atoms are 3.10 Å apart. Its largest moments, in μB, are 0.54 on N, 0.48 on N, 0.35 on N and 0.11 on Zn.", "energy_eV": {"HSE06": -6425.85}, "of_which_Kumagai_Oba_correction_eV": 1.085}, {"method": "HSE06", "charge": 1, "stable_for_fermi_levels_eV": [0.0, 0.42], "net_spin_μB": 1, "structure": "One Zn lies on a 4-fold site of Al, with 4 N at 1.96 to 2.18 Å. One Zr lies on a 4-fold site of Al, with 5 N at 2.03 to 2.93 Å. Those two atoms are 3.07 Å apart. Its largest moments, in μB, are 0.61 on N.", "energy_eV": {"HSE06": -6426.229}, "of_which_Kumagai_Oba_correction_eV": 0.353, "nearest_atoms": ["Zn 0.80 0.46 1.23", "Zr -0.80 -0.46 -1.23", "N 2.41 -0.52 0.72", "N 0.76 2.35 0.72", "N -0.89 -0.52 0.81", "N -2.48 0.52 -1.81", "N -0.80 -2.42 -1.80", "N 0.90 0.52 -1.79", "N 0.76 0.44 3.41"], "next_state_found": {"method": "HSE06", "higher_by_eV": {"HSE06": 0.15}, "net_spin_μB": 1, "structure": "One Zn lies on a 4-fold site of Al, with 4 N at 1.93 to 2.17 Å. One Zr lies on a 4-fold site of Al, with 5 N at 2.01 to 2.93 Å. Those two atoms are 3.01 Å apart. Its largest moments, in μB, are 0.63 on N."}}, {"method": "HSE06", "charge": 0, "stable_for_fermi_levels_eV": [0.42, 5.04], "net_spin_μB": 0, "structure": "One Zn lies on a 4-fold site of Al, with 4 N at 2.00 to 2.06 Å. One Zr lies on a 4-fold site of Al, with 4 N at 2.00 to 2.05 Å. Those two atoms are 3.17 Å apart.", "energy_eV": {"HSE06": -6425.809}, "of_which_Kumagai_Oba_correction_eV": 0, "nearest_atoms": ["Zn 0.79 0.46 1.29", "Zr -0.79 -0.46 -1.29", "N -0.92 -0.53 0.70", "N 0.74 0.43 3.30", "N 2.40 -0.52 0.61", "N 0.75 2.35 0.61", "N -2.49 0.51 -1.88", "N 0.90 0.52 -1.89", "N -0.80 -2.42 -1.88"]}, {"method": "HSE06", "charge": -1, "stable_for_fermi_levels_eV": [5.04, 5.6], "net_spin_μB": 1, "structure": "One Zn lies on a 4-fold site of Al, with 4 N at 1.99 to 2.06 Å. One Zr lies 0.30 Å from a 4-fold site of Al, with 5 N at 1.99 to 2.70 Å. Those two atoms are 2.87 Å apart. Its largest moments, in μB, are 0.61 on Zr.", "energy_eV": {"HSE06": -6420.766}, "of_which_Kumagai_Oba_correction_eV": 0.034, "nearest_atoms": ["Zn 0.78 0.45 -1.12", "Zr -0.78 -0.45 1.12", "N 2.38 -0.56 -1.71", "N 0.71 2.35 -1.71", "N 0.94 0.55 0.92", "N -0.96 -0.56 -1.57", "N -2.63 0.53 0.76", "N -0.86 -2.55 0.75", "N -0.84 -0.48 3.38"], "next_state_found": {"method": "HSE06", "higher_by_eV": {"HSE06": 0.11}, "net_spin_μB": 1, "structure": "One Zr lies on a 4-fold site of Al, with 5 N at 2.00 to 2.79 Å. One Zn lies on a 4-fold site of Al, with 4 N at 2.00 to 2.02 Å. Those two atoms are 3.07 Å apart. Its largest moments, in μB, are 0.60 on Zr."}}, {"method": "HSE06", "charge": -2, "stable_for_fermi_levels_eV": null, "net_spin_μB": 2, "structure": "One Zn lies on a 4-fold site of Al, with 4 N at 2.01 to 2.06 Å. One Zr lies on a 4-fold site of Al, with 5 N at 2.09 to 2.74 Å. Those two atoms are 2.92 Å apart. Its largest moments, in μB, are 0.99 on Zr and 0.11 on N.", "energy_eV": {"HSE06": -6414.864}, "of_which_Kumagai_Oba_correction_eV": 0.445}], "search": {"charges_tried": [-2, -1, 0, 1, 2, 3, 4], "r2SCAN_relaxations_in_the_small_cell": 388, "r2SCAN_relaxations_in_the_main_cell": 30, "HSE06_relaxations": 17}, "host_crystal": {"lattice": "relaxed in r²SCAN", "primitive_cell_Å": ["3.1066 0.0000 0.0000", "-1.5533 2.6904 0.0000", "0.0000 0.0000 4.9785"], "atoms_Å": ["Al 0.0000 1.7936 0.0010", "Al 1.5533 0.8968 2.4902", "N 0.0000 1.7936 1.9008", "N 1.5533 0.8968 4.3900"], "static_permittivity_in_r2SCAN_xx_yy_zz": [7.7, 7.7, 9.1], "supercells": {"small": {"atoms": 72, "nearest_image_Å": 9.6}, "main": {"atoms": 160, "nearest_image_Å": 12.4, "matrix": [[-4, 0, 0], [1, -2, 2], [2, 5, 0]], "k_point": [0.188, 0.145, 0.25]}, "large": {"atoms": 320, "nearest_image_Å": 15.9}}}, "run_times": ["search of many r²SCAN relaxations, four at a time, in the small cell, 11 runs (72 atoms): 363 to 1,048 s each on 16 vCPUs (AMD EPYC).", "r²SCAN relaxation, in the main cell, 34 runs: 26 to 195 s each on 8 vCPUs (AMD EPYC, Intel Xeon).", "HSE06 band edges, in the primitive cell (4 atoms): 8 s on 32 vCPUs (AMD EPYC).", "r²SCAN band edges, in the primitive cell, 2 runs (4 atoms): 6 to 10 s each on 32 vCPUs (AMD EPYC).", "HSE06 relaxation, in the main cell, 18 runs: 5 to 14 s each on one H100.", "r²SCAN relaxation, in the large cell: 29 s on 32 vCPUs (AMD EPYC).", "r²SCAN relaxation, in the large cell, 3 runs: 5 to 7 s each on one H100.", "PBE0 relaxation, in the main cell, 4 runs: 4 to 8 s each on one H100.", "PBE0 band edges, in the primitive cell (4 atoms): 9 s on 32 vCPUs (AMD EPYC)."]}